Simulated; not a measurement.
{"film": "TiAl", "face": "γ-TiAl(110)", "precursor": "Ti(N(CH3)2)3Cp", "co_reactants": ["Al(C2H5)3"], "abbreviations": {"CpH": "cyclopentadiene, C5H6", "Cp": "cyclopentadienyl, C5H5"}, "about": "A calculated cycle of thermal atomic layer deposition (ALD), in growth on one face of the film itself, so it says nothing of nucleation on another material. Its values are calculated, and use a measurement only where they say so. The precursor and the process may never have been tried, and volatility wasn't calculated. * marks an adsorbed species, (g) a gas and (s) a solid. Formulas show which atoms are joined, and no multiple bonds.", "caveat": "In rev-vdW-DF2's tests of this slab with Cl, CO and an adatom, a finer k-mesh than the energies' moved an energy of adsorption by up to 0.02 eV (1.3%), a wider cell (where the site was the same) by 0.02 eV (1.4%), and more held layers by 0.09 eV (6.0%), where the percentages are of those energies' mean size. The film is taken to be this form of the crystal, though it may grow in another, or be amorphous. The clean slab has no moment in rev-vdW-DF2, but r²SCAN+rVV10 has a magnetic state that is 5 meV an atom lower, which isn't used.", "series": ["Thermal ALD on γ-TiAl(110) with Al(C2H5)3, in which the metal's precursor changes", "Thermal ALD on γ-TiAl(110) from Ti(N(CH3)2)3Cp, in which the co-reactant changes", "Thermal ALD from Ti(N(CH3)2)3Cp and Al(C2H5)3, in which the film or its face changes"], "conditions": "Ti(N(CH3)2)3Cp at 10 Pa for 2 s, then Al(C2H5)3 at 100 Pa for 10 s, each followed by 5 s in vacuum. Single Al(C2H5)3 units are in equilibrium with larger molecules, which are taken to land as such units with no barrier.", "method": {"slab": "The slab was cut from the crystal at rev-vdW-DF2's lattice (a = 2.808, c = 4.064 Å), and is 8.4 Å thick, with its lowest 57% of atoms held and Al outermost. Its indices are those of the usual four-atom cell, whose a is √2 times that one. In rev-vdW-DF2 it had the lowest surface energy, by only 1 to 3%, of 8 endings of 5 low-index faces that aren't polar, each in its smallest cell, at chemical potentials midway between those of the film's equilibria with its two neighbouring solids.", "dft": "Plane-wave PAW DFT in our DFT code. Each adsorbed fragment and each step was calculated alone on a slab about 11 to 14 Å wide. Learned potentials proposed poses and paths, and rev-vdW-DF2 gave the structures and the adsorbates' harmonic vibrations. r²SCAN+rVV10, optB88-vdW and RPBE are single points on those. optB88-vdW is close kin to rev-vdW-DF2, so their agreement shows little. RPBE has no dispersion, and can leave a molecule unbound on those structures, which acts as a false barrier to its landing, so its kinetics means little for bulky precursors. r²SCAN+rVV10 would make this slab a magnet, so for states with a moment it ran without spin, and rev-vdW-DF2's change with spin was added. ", "network": "The steps were listed by rule: the loss of each ligand, the scissions of small fragments, chosen transfers of H and of ligands, and the ways to volatile products. A step outside that list may be faster. A metal complex or silane that any of our cycles doses is taken only in the pose in which it lands, even where a step makes it on the face. Some have a form that is lower by 0.2 to about 2 eV, so such a step can be far too slow. A larger ligand breaks down only by the one or two routes that a rough search with the learned potential PET-MAD found easiest, and takes H in one order. That choice matters: for one Ru precursor, adding other cycles' carbon fragments cut the growth 7 to 600 times, and the precursor's own deposition thousands of times. The co-reactant by itself runs on all this cycle's steps, which depend on the precursor's ligands, so its own deposit, and whether growth counts as self-limited, can differ greatly between cycles on one face.", "rates": "Harmonic transition-state theory, on the adsorbates' own modes less a saddle's lowest, with those under 50 cm⁻¹ raised to that, and ideal gases with their full entropy. There's no tunnelling, and equivalent paths count once. Diffusion and a molecule's landing in its adsorbed state are assumed to have no barrier. An atom joins or leaves a solid, with no barrier, as a bare adatom. On a flat face a lone one usually lies well above the solid, so the last ligand may leave more easily at a real step or island. A metal atom can also do so with one of the face's O, as at a kink, and in a further run with one halogen. Either can give etching, which may or may not be real. Where DFT's layers of a compound film's own elements, or of Al or Zn, gather into islands, atoms also pass straight between those and the solids, which can speed etching as well as growth, though a step's values are a lone adatom's. Other atoms first have to leave theirs.", "simulation": "Our own mean-field rate equations, with 15 sites a nm² and nothing fitted to measurements, ran from the clean face for up to 100 cycles. Residues can go on building up for thousands, so even a growth that isn't marked as still changing may later fall, or stop. By-products never return, one with a metal, Si or B but no C or H leaves no faster than its vapour pressure in that functional allows (where it isn't also a reactant, and the calculated solids and 100 Pa of O2 can make it up; RPBE's is often many powers of ten above the others', and can give false etching), and the face keeps its structure. In a cycle, residues stay on top and block the face, and a solid that their chemical potentials favour is only noted. The precursor was also run by itself, on the steps that all its cycles on this face share, and once more with its metal's carbides, nitrides, oxides and phosphides free to grow and one atomic layer of the film within reach. Any carbon of its own can also become graphite, with no barrier, in a third such run, and in no other. In those three its own O, and its N except on a nitride, are crowded as its other fragments are. No other solid has a surface of its own, so the model can miss the growth of an oxide that ends a real window. The cycles ended sooner only where they repeated exactly, or were very slow to integrate. Any others are marked as still changing if their deposit varied by over 5% plus 0.005 atoms a nm² in the last 30, unless they swing. A swing's mean can depend on the time steps. The metal and each calculated compound of the film's two elements can grow, with no barrier to nucleation or to mixing, though a bare metal atom reaches a compound only through its pure solid, and one atomic layer of the earlier film can react in each cycle, or in the whole of a reactant's run by itself. Many windows rest on that depth. Bare foreign adatoms that are under 1e-20 a site name no solid, unless the face also holds islands of them, or bare carbon chains.", "crowding": "A fragment's binding weakens as in DFT's layers of it, or of one with the same two or more atoms other than H, and steeply beyond the densest, which a small cell can make too sharp for a large ligand. Any other, and NH3, is raised by the layer's spreading pressure times its van der Waals footprint, and if it's volatile by at most its binding. Any attraction in DFT's layers is left out, unless single atoms gather into islands. A gas with a calculated vapour pressure counts as volatile above 1e-4 Pa, a sharp switch that can itself start or stop the growth. Only this cycle's own layers lend their curves, so another cycle on this face may crowd the same fragment differently. A molecule that may lie on top of the layer takes almost no room, so one that evaporates slowly can pile up past a layer. A metal complex's saddle is raised as its reactants are, and any other by the mean of its two sides. There are no hydrogen bonds between unlike species, so NH3 and H2O are hindered too much. In 5678 of our rev-vdW-DF2 calculations of a fragment or a saddle in a layer of another, made after this rule was chosen, the mean rise was 0.52 eV, and 0.80 eV by this rule, whose mean error was 0.50 eV (77% of the rises' mean size). 40% of those layers were of O, CO, Cl or F, and 75% on pure metals. A full layer can jam, since a step's products need their whole size in it, which can give a false lack of growth. Growth can be very sensitive to those sizes: making one residue 7% smaller cut one cycle's a hundredfold, and giving fragments that differ only in H their own sizes, in place of one, moved some onsets by over 200 K, in several functionals alike. The model also assumes that H crowds only H, that bare metal atoms crowd only each other, that a co-reactant's own O, N, halogen, Si, B, Al or Zn species crowd only each other (but for O beside a halide or oxide precursor), and that all the rest crowd each other. In DFT's layers those groups do crowd each other. The assumption stands in for a real layer's defects and for reactions on top of it, so the groups' amounts can add up to more than a real face holds. One further run has a single group. Where a layer was calculated in two cells, and its lone fragment binds more strongly in the wider one than in the narrower, that gain is left out, as is any smaller repulsion."}, "checks_against_measurements": ["This model missed our pass mark against published processes (70% of each outcome right, and temperatures within 50 K, better than guessing their median and 75% in order). So did an earlier version, whose cases guided its changes. It ran at its own doses, on flat faces, and is fitted to no case, but wasn't built blind to any. Growth counted, self-limited or not, at any temperature that the paper tried, unless one foreign solid stayed favoured. The figures are rev-vdW-DF2's. Its new cases are too few for a pass. Of 6 processes that grew the metal, it grew it in 3, but all of those are just old cases with one more dose. In 6 that grew an oxide or a nitride, it grew no metal, but nothing else either. For 7 precursors, its temperatures of decomposition were a mean 219 K from the published ones (42% of the absolute temperature; +162 K with its sign), or 120 K (23%; +40 K) if their carbon can become graphite, against 85 K for guessing their median. Many of the published ones are only upper bounds, and one is disputed. On the old cases, which are no test of the changes, it grew the metal in 19 of the 24 that did (RPBE in 4, and rev-vdW-DF2 in 2 if every adsorbate crowds every other), and wrongly in 3 of the 11 that didn't. It was off by 78 K (16%; +58 K) in 18 lowest reported temperatures of growth, against 47 K for guessing, and by 267 K (50%; +255 K) in 8 of decomposition, or 126 K (24%; +37 K) with graphite, against 86 K. Temperatures outside 50 to 650 °C count as those ends, and without graphite 9 of the 15 precursors didn't decompose below 650 °C. Most of the processes that grew the metal burn the ligands of Ru, Rh or Ir, and none confirms the model's growth from a chloride, or of a silicide or an aluminide.", "Against the tabulated enthalpies of 26 whole reactions of 12 precursors (halides, carbonyls and RuO₄), for each molecule of precursor, the mean absolute error was 1.57 eV (47% of the mean size) in rev-vdW-DF2, 1.59 (47%) in r²SCAN+rVV10, 1.94 (57%) in optB88-vdW and 1.76 (52%) in RPBE. Every one was too far uphill in every method, so the methods' spread doesn't show this error. VASP repeated three of them in all but RPBE, and was a further 0.05 to 0.36 eV uphill (2% to 13% of the error). In rev-vdW-DF2, 93 differences between them of over 0.3 eV (5.1 on average) were 15% off, and 95% had the right sign. So rev-vdW-DF2 missed our pass mark (0.5 eV and 15%). For 3 that burn two precursors' ligands, the mean absolute error was 5.53 eV (8.9% of the mean size) in rev-vdW-DF2, 4.46 (7.1%) in r²SCAN+rVV10, 5.67 (9.1%) in optB88-vdW and 4.88 (7.8%) in RPBE. So rev-vdW-DF2 missed our pass mark (the same).", "Against 15 barriers of small molecules on Ru, Rh, Ir and NiAl, derived from measurements (three are those of functionals that match molecular beams, one of them RPBE), the mean absolute error was 0.41 eV (46% of the mean size) in rev-vdW-DF2, 0.50 (55%) in r²SCAN+rVV10, 0.35 (39%) in optB88-vdW and 0.16 (18%) in RPBE. On average rev-vdW-DF2 put the 7 from the gas 0.56 eV (77%) too low, the 5 splittings on the surface 0.29 eV (31%) too low and the 3 recombinations 0.28 eV (22%) too high. In rev-vdW-DF2, 29 differences between them of over 0.2 eV (0.87 on average) were 58% off, and 86% had the right sign. So rev-vdW-DF2 missed our pass mark (0.2 eV and 25%, with differences under 50% off and 85% right in sign). RPBE met it. Trends between faces are barely tested. No measured case had a halogen, a precursor or a large ligand, or was on Mo or a silicide.", "Against 9 binding energies of H, O and small molecules on Ru, Rh and Ir, derived from measurements, the mean absolute error was 0.33 eV (29% of the mean size) in rev-vdW-DF2, 0.49 (43%) in r²SCAN+rVV10, 0.33 (29%) in optB88-vdW and 0.29 (25%) in RPBE. In rev-vdW-DF2, all of them were too strong. RPBE's error is mostly that of NH₃ and two alkanes, which it binds too weakly or not at all. In rev-vdW-DF2, 7 differences between them of over 0.2 eV (0.61 on average) were 25% off, and 100% had the right sign. So rev-vdW-DF2 missed our pass mark (0.2 eV and 25%, with differences under 50% off and 85% right in sign). Trends between faces are barely tested. No measured case had a halogen, a precursor or a large ligand, or was on Mo or a compound."], "this_network": {"fragments": 87, "steps": {"with a saddle": 123, "with no saddle on their lowest proposed path": 4, "with an estimated top": 3, "dropped, since a fragment of theirs falls apart by itself": 1}, "layers": 17}, "how_steps_are_given": "Each functional's list is the reaction energy and the barrier (electronic, in eV), and log10 of the rate constant per second at 200, 300 and 400 °C. All are for the bare face, and count from reactants that lie apart, so crowding changes them. A rate is the constant times each reactant's coverage, and a landing's is for one site at its dose's pressure. The bonds and the prefactor are rev-vdW-DF2's, and the prefactor goes with the electronic barrier at 300 °C. The lists of fastest steps rank only scissions, chosen transfers and desorption, and not additions or most other reverse steps, which may be faster.", "cycle": {"simulation": "rev-vdW-DF2's at 400 °C", "outcome": "no growth of TiAl, with solid TiC favoured", "route": "A closed route for one unit of film, which doesn't run at any useful rate. It's pieced together from the commonest steps in any of that simulation's cycles, with a preference for taking up a co-reactant and for ordinary by-products.", "net": {"reaction": "Ti(N(CH3)2)3Cp(g) + Al(C2H5)3(g) → TiAl(s) + 7 C2H4(g) + 3 HCN(g) + 7/2 H2(g)", "electronic energy, and free energy at 200, 300 and 400 °C with each gas at 1 bar, in eV": {"rev-vdW-DF2": [11.52, 2.23, 0.58, -1.07], "r²SCAN+rVV10": [12.61, 3.33, 1.67, 0.03], "optB88-vdW": [11.42, 2.14, 0.48, -1.16], "RPBE": [8.99, -0.29, -1.94, -3.59]}, "agreement": "The functionals disagree on the sign at 300 °C, where they differ by up to 3.61 eV, or 309% of its mean size.", "by_other_methods": {"about": "Enthalpy at 298 K, partly from measurement. The gases and the solid's free atoms are in each method, in Gaussians, with rev-vdW-DF2's vibrations. The atoms condense by their elements' measured enthalpies of sublimation (CRC Handbook, 2000), and a compound forms from its elements in rev-vdW-DF2. It has no spin–orbit coupling, whose lowering of a heavy atom would put deposition further downhill. No rate or simulation uses it. Against the tabulated enthalpies of 12 reductions of gaseous halides and oxides by H₂, the mean absolute error was 0.46 eV (20% of the mean size) in ωB97M-V, 0.55 (23%) in ωB97M(2) and 0.35 (15%) in CCSD(T). So ωB97M-V missed our pass mark (0.5 eV and 15%). On the 26 reactions by which the slabs' methods were checked, the mean absolute error was 0.72 eV (21% of the mean size) in ωB97M-V, 0.85 (25%) in ωB97M(2) and 0.32 (9.4%) in CCSD(T). On the 3 that burn ligands, the mean absolute error was 1.68 eV (2.7% of the mean size) in ωB97M-V, 1.68 (2.7%) in ωB97M(2) and 0.32 (2.1%) in CCSD(T) (on the 1 that gave a value). No scored case had Rh or Ir.", "enthalpy_at_25_°C_eV": {"CCSD(T)": 9.35, "ωB97M-V": 9.26, "ωB97M(2)": 9.62}}}, "doses": [{"dose": "Ti(N(CH3)2)3Cp", "sum": "TiAl2(s) + Ti(N(CH3)2)3Cp(g) + 18 C* → 2 TiAl(s) + 13/2 CCHCHC* + 3 HCN(g) + 7/2 H2(g)", "steps": [{"step": "Ti(N(CH3)2)3Cp(g) → Ti(N(CH3)2)3(Cp)*", "rev-vdW-DF2": [-1.05, 0.0, 3.7, 3.7, 3.6], "r²SCAN+rVV10": [-1.14, 0.0, 3.7, 3.7, 3.6], "optB88-vdW": [-1.19, 0.0, 3.7, 3.7, 3.6], "RPBE": [0.54, 0.54, -10.3, -9.0, -8.1]}, {"step": "Ti(N(CH3)2)3(Cp)* → Ti(N(CH3)2)3* + (Cp)*", "note": "Its lowest proposed path only rose, with no saddle, so the barrier is a lower bound for that path.", "rev-vdW-DF2": [-0.98, 0.65, 5.7, 6.9, 7.7], "r²SCAN+rVV10": [-1.02, 0.67, 5.4, 6.7, 7.5], "optB88-vdW": [-0.92, 0.64, 5.9, 7.0, 7.8], "RPBE": [-0.76, 0.9, 3.0, 4.6, 5.8], "log10_prefactor": 12.6}, {"step": "Ti(N(CH3)2)3* → Ti(N(CH3)2)2* + N(CH3)2*", "rev-vdW-DF2": [0.0, 1.02, 2.4, 4.2, 5.5], "r²SCAN+rVV10": [0.09, 1.14, 1.1, 3.1, 4.6], "optB88-vdW": [0.04, 1.03, 2.3, 4.1, 5.4], "RPBE": [-0.04, 1.06, 2.0, 3.9, 5.2], "bonds_at_the_saddle": "Ti–N 3.17 Å", "log10_prefactor": 13.1}, {"step": "Ti(N(CH3)2)2* → Ti(CH3NCH2)(N(CH3)2)* + H*", "rev-vdW-DF2": [-0.28, 0.52, 8.4, 9.1, 9.7], "r²SCAN+rVV10": [-0.32, 0.56, 7.9, 8.8, 9.4], "optB88-vdW": [-0.26, 0.55, 8.1, 8.9, 9.5], "RPBE": [-0.14, 0.59, 7.6, 8.5, 9.2], "bonds_at_the_saddle": "C–H 1.59 Å", "log10_prefactor": 13.7}, {"step": "Ti(CH3NCH2)(N(CH3)2)* → Ti(N(CH3)2)* + CH3NCH2*", "rev-vdW-DF2": [1.08, 1.75, -5.6, -2.3, -0.1], "r²SCAN+rVV10": [1.22, 1.97, -7.9, -4.3, -1.7], "optB88-vdW": [1.15, 1.69, -4.9, -1.8, 0.4], "RPBE": [1.35, 1.77, -5.8, -2.5, -0.2], "bonds_at_the_saddle": "Ti–N 3.69 Å", "log10_prefactor": 13.1}, {"step": "(Cp)* → cyclo[CCHCHCHCH]* + H*", "rev-vdW-DF2": [-0.07, 1.04, 3.3, 4.9, 6.0], "r²SCAN+rVV10": [-0.07, 1.05, 3.2, 4.9, 6.0], "optB88-vdW": [0.01, 1.12, 2.5, 4.2, 5.5], "RPBE": [0.5, 1.25, 1.1, 3.1, 4.5], "bonds_at_the_saddle": "C–H 1.56 Å", "log10_prefactor": 14.1}, {"step": "cyclo[CCHCHCHCH]* → cyclo[CCCHCHCH]* + H*", "rev-vdW-DF2": [-1.07, 0.11, 13.0, 13.1, 13.1], "r²SCAN+rVV10": [-1.14, 0.1, 13.0, 13.1, 13.1], "optB88-vdW": [-1.06, 0.13, 12.8, 12.9, 13.0], "RPBE": [-0.97, 0.13, 12.8, 12.9, 13.0], "bonds_at_the_saddle": "C–H 1.51 Å", "log10_prefactor": 14.0}, {"step": "cyclo[CCCHCHCH]* → CCHCHCHC*", "rev-vdW-DF2": [-0.48, 0.24, 10.8, 11.2, 11.5], "r²SCAN+rVV10": [-0.58, 0.23, 10.9, 11.3, 11.5], "optB88-vdW": [-0.52, 0.22, 11.0, 11.3, 11.6], "RPBE": [-0.4, 0.28, 10.4, 10.8, 11.2], "bonds_at_the_saddle": "C–C 2.02 Å", "log10_prefactor": 13.3}, {"step": "CCHCHCHC* → CHCHC* + CHC*", "rev-vdW-DF2": [0.46, 1.47, -2.6, 0.0, 1.8], "r²SCAN+rVV10": [0.4, 1.5, -3.0, -0.3, 1.6], "optB88-vdW": [0.5, 1.47, -2.6, 0.0, 1.8], "RPBE": [0.7, 1.52, -3.2, -0.5, 1.4], "bonds_at_the_saddle": "C–C 2.06 Å", "log10_prefactor": 12.9}, {"step": "Ti(N(CH3)2)* → Ti(CH3NCH2)* + H*", "rev-vdW-DF2": [-0.36, 0.54, 8.2, 9.0, 9.5], "r²SCAN+rVV10": [-0.4, 0.56, 7.9, 8.8, 9.4], "optB88-vdW": [-0.33, 0.58, 7.7, 8.6, 9.2], "RPBE": [-0.16, 0.64, 7.1, 8.1, 8.8], "bonds_at_the_saddle": "C–H 1.61 Å", "log10_prefactor": 13.7}, {"step": "Ti(CH3NCH2)* → Ti* + CH3NCH2*", "rev-vdW-DF2": [1.03, 1.69, -5.1, -2.0, 0.2], "r²SCAN+rVV10": [1.15, 1.94, -7.7, -4.1, -1.6], "optB88-vdW": [1.06, 1.69, -5.0, -1.9, 0.3], "RPBE": [1.29, 1.87, -7.0, -3.5, -1.1], "bonds_at_the_saddle": "Ti–N 2.95 Å", "log10_prefactor": 12.9}, {"step": "N(CH3)2* → CH3NCH2* + H*", "rev-vdW-DF2": [0.08, 1.21, 1.8, 3.8, 5.2], "r²SCAN+rVV10": [0.04, 1.27, 1.1, 3.2, 4.7], "optB88-vdW": [0.16, 1.28, 1.1, 3.2, 4.6], "RPBE": [0.51, 1.42, -0.4, 1.9, 3.6], "bonds_at_the_saddle": "C–H 1.54 Å", "log10_prefactor": 14.4}, {"step": "CH3NCH2* → CH3NCH* + H*", "times": "3", "rev-vdW-DF2": [-0.46, 0.38, 10.7, 11.2, 11.5], "r²SCAN+rVV10": [-0.45, 0.41, 10.3, 10.8, 11.2], "optB88-vdW": [-0.46, 0.39, 10.6, 11.1, 11.4], "RPBE": [-0.34, 0.42, 10.2, 10.7, 11.2], "bonds_at_the_saddle": "C–H 1.67 Å", "log10_prefactor": 14.5}, {"step": "CH3NCH* → CH3NC* + H*", "times": "3", "rev-vdW-DF2": [-0.4, 0.25, 11.7, 12.0, 12.2], "r²SCAN+rVV10": [-0.46, 0.25, 11.7, 12.0, 12.2], "optB88-vdW": [-0.41, 0.26, 11.5, 11.9, 12.1], "RPBE": [-0.39, 0.25, 11.7, 12.0, 12.2], "bonds_at_the_saddle": "C–H 1.59 Å", "log10_prefactor": 14.2}, {"step": "CH3NC* → CH3N* + C*", "times": "3", "rev-vdW-DF2": [-0.69, 0.81, 4.7, 6.2, 7.2], "r²SCAN+rVV10": [-0.83, 0.82, 4.6, 6.1, 7.1], "optB88-vdW": [-0.76, 0.74, 5.5, 6.8, 7.7], "RPBE": [-0.5, 0.9, 3.8, 5.4, 6.5], "bonds_at_the_saddle": "C–N 1.98 Å", "log10_prefactor": 13.3}, {"step": "CH3N* → CH2N* + H*", "times": "3", "rev-vdW-DF2": [-0.18, 0.97, 2.7, 4.3, 5.5], "r²SCAN+rVV10": [-0.17, 1.04, 2.0, 3.7, 4.9], "optB88-vdW": [-0.2, 0.97, 2.7, 4.3, 5.5], "RPBE": [-0.07, 1.03, 2.1, 3.8, 5.0], "bonds_at_the_saddle": "C–H 1.57 Å", "log10_prefactor": 12.8}, {"step": "CH2N* → HCN* + H*", "times": "3", "rev-vdW-DF2": [-0.19, 0.61, 7.8, 8.7, 9.3], "r²SCAN+rVV10": [-0.18, 0.65, 7.3, 8.3, 9.0], "optB88-vdW": [-0.16, 0.66, 7.2, 8.2, 9.0], "RPBE": [-0.01, 0.76, 6.1, 7.3, 8.2], "bonds_at_the_saddle": "C–H 1.53 Å", "log10_prefactor": 14.0}, {"step": "TiAl2(s) → TiAl(s) + Al*", "reaction_energy_eV": {"rev-vdW-DF2": 0.72, "r²SCAN+rVV10": 0.83, "optB88-vdW": 0.69, "RPBE": 0.77}}, {"step": "HCN* → HCN(g)", "times": "3", "rev-vdW-DF2": [2.53, 2.53, -9.5, -4.9, -1.6], "r²SCAN+rVV10": [2.63, 2.63, -10.5, -5.7, -2.4], "optB88-vdW": [2.53, 2.53, -9.4, -4.8, -1.6], "RPBE": [1.65, 1.65, -0.1, 2.9, 5.0], "log10_prefactor": 17.4}, {"step": "C* + H* → CH*", "times": "10", "rev-vdW-DF2": [0.02, 1.19, 1.3, 3.4, 4.9], "r²SCAN+rVV10": [0.05, 1.28, 0.3, 2.6, 4.2], "optB88-vdW": [0.04, 1.23, 0.8, 3.0, 4.6], "RPBE": [-0.1, 1.15, 1.6, 3.7, 5.2], "bonds_at_the_saddle": "C–H 1.67 Å", "log10_prefactor": 13.8}, {"step": "CH* + C* → CHC*", "times": "9/2", "rev-vdW-DF2": [0.14, 1.03, 2.0, 3.9, 5.2], "r²SCAN+rVV10": [0.23, 1.22, 0.0, 2.3, 3.9], "optB88-vdW": [0.2, 1.05, 1.8, 3.7, 5.1], "RPBE": [0.04, 1.0, 2.4, 4.2, 5.5], "bonds_at_the_saddle": "C–C 2.08 Å", "log10_prefactor": 13.0}, {"step": "CHC* + CH* → CHCHC*", "times": "11/2", "rev-vdW-DF2": [0.46, 0.92, 2.9, 4.6, 5.8], "r²SCAN+rVV10": [0.55, 1.01, 1.9, 3.8, 5.1], "optB88-vdW": [0.51, 0.96, 2.4, 4.2, 5.5], "RPBE": [0.42, 0.95, 2.5, 4.3, 5.6], "bonds_at_the_saddle": "C–C 2.00 Å", "log10_prefactor": 12.7}, {"step": "CHCHC* + C* → CCHCHC*", "times": "13/2", "rev-vdW-DF2": [-0.48, 1.03, 1.7, 3.7, 5.1], "r²SCAN+rVV10": [-0.39, 1.15, 0.4, 2.6, 4.2], "optB88-vdW": [-0.46, 1.0, 2.1, 4.0, 5.3], "RPBE": [-0.65, 0.87, 3.5, 5.1, 6.3], "bonds_at_the_saddle": "C–C 2.21 Å", "log10_prefactor": 12.8}, {"step": "2 H* → H2*", "times": "7/2", "rev-vdW-DF2": [1.09, 1.64, -3.6, -0.4, 1.8], "r²SCAN+rVV10": [1.23, 1.78, -5.1, -1.7, 0.7], "optB88-vdW": [1.04, 1.61, -3.3, -0.1, 2.0], "RPBE": [0.81, 1.47, -1.8, 1.0, 3.1], "bonds_at_the_saddle": "H–H 0.78 Å", "log10_prefactor": 14.0}, {"step": "H2* → H2(g)", "times": "7/2", "rev-vdW-DF2": [0.05, 0.05, 11.7, 11.6, 11.5], "r²SCAN+rVV10": [0.04, 0.04, 11.8, 11.7, 11.6], "optB88-vdW": [0.06, 0.06, 11.6, 11.5, 11.5], "RPBE": [0.0, 0.0, 12.2, 12.0, 11.9], "log10_prefactor": 12.0}, {"step": "Ti* → Ti(s)", "reaction_energy_eV": {"rev-vdW-DF2": -0.58, "r²SCAN+rVV10": -0.61, "optB88-vdW": -0.57, "RPBE": -0.46}}, {"step": "Ti(s) + Al* → TiAl(s)", "reaction_energy_eV": {"rev-vdW-DF2": -1.06, "r²SCAN+rVV10": -1.22, "optB88-vdW": -1.03, "RPBE": -1.1}}]}, {"dose": "Al(C2H5)3", "sum": "TiAl(s) + Al(C2H5)3(g) + 13/2 CCHCHC* → TiAl2(s) + 7 C2H4(g) + 18 C*", "steps": [{"step": "Al(C2H5)3(g) → Al(C2H5)3*", "rev-vdW-DF2": [-1.15, 0.0, 4.9, 4.8, 4.8], "r²SCAN+rVV10": [-1.34, 0.0, 4.9, 4.8, 4.8], "optB88-vdW": [-1.14, 0.0, 4.9, 4.8, 4.8], "RPBE": [0.12, 0.12, -3.0, -2.5, -2.2]}, {"step": "Al(C2H5)3* → Al(C2H5)* + 2 C2H5*, with no saddle by assumption", "note": "Many starts of Al(C2H5)3* fell apart as they relaxed on the learned potential PET-MAD, so the simulation lets it split and rejoin with no saddle, beside any path that has one. DFT didn't test that.", "reaction_energy_eV": {"rev-vdW-DF2": -0.31, "r²SCAN+rVV10": -0.2, "optB88-vdW": -0.34, "RPBE": -0.72}}, {"step": "CCHCHC* → CHCHC* + C*", "times": "13/2", "rev-vdW-DF2": [0.48, 1.51, -3.0, -0.3, 1.7], "r²SCAN+rVV10": [0.39, 1.54, -3.3, -0.5, 1.5], "optB88-vdW": [0.46, 1.46, -2.4, 0.2, 2.1], "RPBE": [0.65, 1.52, -3.1, -0.3, 1.6], "bonds_at_the_saddle": "C–C 2.21 Å", "log10_prefactor": 13.0}, {"step": "Al(C2H5)* → Al* + C2H5*", "rev-vdW-DF2": [1.05, 1.17, 0.3, 2.4, 3.9], "r²SCAN+rVV10": [1.23, 1.34, -1.5, 0.9, 2.6], "optB88-vdW": [1.02, 1.17, 0.3, 2.4, 3.9], "RPBE": [1.11, 1.31, -1.2, 1.2, 2.9], "bonds_at_the_saddle": "Al–C 2.77 Å", "log10_prefactor": 12.7}, {"step": "CHCHC* → CHC* + CH*", "times": "13/2", "rev-vdW-DF2": [-0.46, 0.46, 8.5, 9.3, 9.9], "r²SCAN+rVV10": [-0.55, 0.45, 8.5, 9.3, 9.9], "optB88-vdW": [-0.51, 0.45, 8.6, 9.4, 9.9], "RPBE": [-0.42, 0.53, 7.8, 8.7, 9.4], "bonds_at_the_saddle": "C–C 2.00 Å", "log10_prefactor": 13.3}, {"step": "C2H5* → C2H4* + H*", "times": "7", "rev-vdW-DF2": [0.22, 0.95, 3.5, 5.0, 6.1], "r²SCAN+rVV10": [0.14, 0.97, 3.3, 4.9, 6.0], "optB88-vdW": [0.35, 1.0, 2.9, 4.6, 5.7], "RPBE": [0.82, 1.17, 1.2, 3.1, 4.5], "bonds_at_the_saddle": "C–H 1.50 Å", "log10_prefactor": 13.4}, {"step": "C2H4* → C2H4(g)", "times": "7", "rev-vdW-DF2": [0.31, 0.31, 13.0, 13.1, 13.1], "r²SCAN+rVV10": [0.42, 0.42, 12.7, 13.1, 13.1], "optB88-vdW": [0.23, 0.23, 13.0, 13.1, 13.1], "RPBE": [-0.53, 0.0, 13.0, 13.1, 13.1], "log10_prefactor": 15.8}, {"step": "CHC* + H* → C2H2*", "times": "5/2", "rev-vdW-DF2": [0.34, 0.85, 4.5, 6.0, 7.1], "r²SCAN+rVV10": [0.37, 0.94, 3.5, 5.3, 6.5], "optB88-vdW": [0.34, 0.87, 4.2, 5.8, 6.9], "RPBE": [0.24, 0.81, 4.9, 6.4, 7.4], "bonds_at_the_saddle": "C–H 1.61 Å", "log10_prefactor": 13.5}, {"step": "C2H2* → 2 CH*", "times": "5/2", "rev-vdW-DF2": [-0.46, 0.31, 10.6, 11.1, 11.5], "r²SCAN+rVV10": [-0.55, 0.35, 10.1, 10.7, 11.1], "optB88-vdW": [-0.49, 0.29, 10.8, 11.2, 11.6], "RPBE": [-0.39, 0.37, 10.0, 10.6, 11.0], "bonds_at_the_saddle": "C–C 2.03 Å", "log10_prefactor": 13.8}, {"step": "CH* → C* + H*", "times": "23/2", "rev-vdW-DF2": [-0.02, 1.17, 1.8, 3.8, 5.1], "r²SCAN+rVV10": [-0.05, 1.23, 1.2, 3.2, 4.7], "optB88-vdW": [-0.04, 1.19, 1.6, 3.6, 5.0], "RPBE": [0.1, 1.26, 0.8, 3.0, 4.5], "bonds_at_the_saddle": "C–H 1.67 Å", "log10_prefactor": 14.0}, {"step": "CHC* + H* → CH2C*", "times": "4", "rev-vdW-DF2": [0.52, 1.07, 1.6, 3.6, 5.0], "r²SCAN+rVV10": [0.59, 1.12, 1.1, 3.2, 4.7], "optB88-vdW": [0.48, 1.12, 1.0, 3.2, 4.6], "RPBE": [0.3, 1.01, 2.2, 4.1, 5.4], "bonds_at_the_saddle": "C–H 1.27 Å", "log10_prefactor": 13.0}, {"step": "CH2C* + H* → CH3C*", "times": "4", "rev-vdW-DF2": [0.0, 0.85, 3.7, 5.3, 6.4], "r²SCAN+rVV10": [-0.02, 0.89, 3.3, 5.0, 6.1], "optB88-vdW": [0.0, 0.93, 2.9, 4.6, 5.8], "RPBE": [-0.12, 0.89, 3.3, 5.0, 6.1], "bonds_at_the_saddle": "C–H 1.51 Å", "log10_prefactor": 12.8}, {"step": "CH3C* + H* → CH3CH*", "times": "4", "rev-vdW-DF2": [0.39, 0.8, 4.3, 5.8, 6.9], "r²SCAN+rVV10": [0.43, 0.86, 3.8, 5.3, 6.5], "optB88-vdW": [0.41, 0.84, 3.9, 5.5, 6.6], "RPBE": [0.31, 0.77, 4.7, 6.1, 7.1], "bonds_at_the_saddle": "C–H 1.65 Å", "log10_prefactor": 12.9}, {"step": "CH3CH* + H* → C2H5*", "times": "4", "rev-vdW-DF2": [0.56, 1.27, 0.3, 2.6, 4.2], "r²SCAN+rVV10": [0.65, 1.35, -0.6, 1.9, 3.6], "optB88-vdW": [0.44, 1.31, -0.2, 2.2, 3.9], "RPBE": [0.04, 1.23, 0.6, 2.9, 4.4], "bonds_at_the_saddle": "C–H 1.50 Å", "log10_prefactor": 13.7}, {"step": "TiAl(s) + Al* → TiAl2(s)", "reaction_energy_eV": {"rev-vdW-DF2": -0.72, "r²SCAN+rVV10": -0.83, "optB88-vdW": -0.69, "RPBE": -0.77}}]}]}, "competing_reactions": {"fastest_steps_of_each_reactant_and_ligand": {"Ti(N(CH3)2)3(Cp)*": [{"step": "Ti(N(CH3)2)3(Cp)* → Ti(N(CH3)2)3Cp(g)", "rev-vdW-DF2": [1.05, 1.05, 10.1, 11.8, 13.0], "r²SCAN+rVV10": [1.14, 1.14, 9.1, 11.0, 12.3], "optB88-vdW": [1.19, 1.19, 8.6, 10.6, 12.0], "RPBE": [-0.54, 0.0, 13.0, 13.1, 13.1], "log10_prefactor": 21.0}, {"step": "Ti(N(CH3)2)3(Cp)* → Ti(N(CH3)2)3* + (Cp)*", "values": "as above"}, {"step": "Ti(N(CH3)2)3(Cp)* → Ti(N(CH3)2)2(Cp)* + N(CH3)2*", "rev-vdW-DF2": [-1.6, 0.69, 3.8, 5.1, 6.0], "r²SCAN+rVV10": [-1.65, 0.74, 3.3, 4.7, 5.7], "optB88-vdW": [-1.52, 0.68, 3.9, 5.2, 6.1], "RPBE": [-1.05, 0.9, 1.5, 3.2, 4.4], "bonds_at_the_saddle": "Ti–N 2.91 Å", "log10_prefactor": 11.2}], "Al(C2H5)3*": [{"step": "Al(C2H5)3* → Al(C2H5)* + 2 C2H5*", "note": "No minimum was found for Al(C2H5)2*, whose pieces stand for it.", "rev-vdW-DF2": [-0.31, 0.02, 12.5, 12.6, 12.6], "r²SCAN+rVV10": [-0.2, 0.03, 12.5, 12.5, 12.6], "optB88-vdW": [-0.34, 0.03, 12.5, 12.5, 12.6], "RPBE": [-0.72, 0.01, 12.7, 12.7, 12.7], "bonds_at_the_saddle": "Al–C 2.30 Å", "log10_prefactor": 12.8}, {"step": "Al(C2H5)3* → Al(C2H5)3(g)", "rev-vdW-DF2": [1.15, 1.15, 7.3, 9.3, 10.7], "r²SCAN+rVV10": [1.34, 1.34, 5.3, 7.6, 9.2], "optB88-vdW": [1.14, 1.14, 7.4, 9.4, 10.7], "RPBE": [-0.12, 0.0, 13.0, 13.1, 13.1], "log10_prefactor": 19.4}], "N(CH3)2*": [{"step": "N(CH3)2* → CH3NCH2* + H*", "values": "as above"}, {"step": "N(CH3)2* → CH3N* + CH3*", "rev-vdW-DF2": [-0.42, 1.88, -5.5, -2.1, 0.2], "r²SCAN+rVV10": [-0.47, 1.97, -6.5, -3.0, -0.5], "optB88-vdW": [-0.47, 1.84, -5.1, -1.8, 0.5], "RPBE": [-0.35, 1.95, -6.3, -2.8, -0.4], "bonds_at_the_saddle": "C–N 2.12 Å", "log10_prefactor": 14.4}], "(Cp)*": [{"step": "(Cp)* → cyclo[CCHCHCHCH]* + H*", "values": "as above"}], "C2H5*": [{"step": "C2H5* → CH3CH* + H*", "rev-vdW-DF2": [-0.56, 0.71, 6.6, 7.6, 8.3], "r²SCAN+rVV10": [-0.65, 0.69, 6.7, 7.7, 8.4], "optB88-vdW": [-0.44, 0.87, 4.9, 6.2, 7.1], "RPBE": [-0.04, 1.2, 1.4, 3.3, 4.6], "bonds_at_the_saddle": "C–H 1.50 Å", "log10_prefactor": 13.8}, {"step": "C2H5* → C2H4* + H*", "values": "as above"}, {"step": "C2H5* → CH2* + CH3*", "rev-vdW-DF2": [-0.17, 1.17, 0.8, 2.8, 4.3], "r²SCAN+rVV10": [-0.24, 1.16, 1.0, 3.0, 4.4], "optB88-vdW": [-0.15, 1.25, 0.0, 2.2, 3.7], "RPBE": [0.09, 1.49, -2.6, 0.1, 1.9], "bonds_at_the_saddle": "C–C 2.05 Å", "log10_prefactor": 13.2}]}, "the_precursor_alone": {"about": "One dose and purge of the precursor on the clean face at 400 °C, in rev-vdW-DF2's simulation.", "gases_given_off_less_taken_up_per_nm2": {"H2(g)": 1.9, "Ti(N(CH3)2)3Cp(g)": -0.17}, "left_on_each_nm2": {"C*": 1.8, "N*": 0.51, "Ti*": 0.12}, "one_of_its_routes": "1/2 TiAl(s) + Ti(N(CH3)2)3Cp(g) → 1/2 Ti3Al(s) + 23/2 H2(g) + 11 C* + 3 N*", "steps": [{"step": "Ti(N(CH3)2)3Cp(g) → Ti(N(CH3)2)3(Cp)*", "values": "as above"}, {"step": "Ti(N(CH3)2)3(Cp)* → Ti(N(CH3)2)3* + (Cp)*", "values": "as above"}, {"step": "Ti(N(CH3)2)3* → Ti(N(CH3)2)2* + N(CH3)2*", "values": "as above"}, {"step": "Ti(N(CH3)2)2* → Ti(N(CH3)2)* + N(CH3)2*", "rev-vdW-DF2": [0.72, 1.15, 0.6, 2.7, 4.1], "r²SCAN+rVV10": [0.85, 1.25, -0.5, 1.8, 3.4], "optB88-vdW": [0.72, 1.17, 0.4, 2.5, 4.0], "RPBE": [0.71, 1.18, 0.3, 2.5, 4.0], "bonds_at_the_saddle": "Ti–N 2.94 Å", "log10_prefactor": 12.8}, {"step": "(Cp)* → cyclo[CCHCHCHCH]* + H*", "values": "as above"}, {"step": "cyclo[CCHCHCHCH]* → cyclo[CCCHCHCH]* + H*", "values": "as above"}, {"step": "cyclo[CCCHCHCH]* → CCHCHCHC*", "values": "as above"}, {"step": "CCHCHCHC* → CHCHC* + CHC*", "values": "as above"}, {"step": "Ti(N(CH3)2)* → Ti* + N(CH3)2*", "rev-vdW-DF2": [0.59, 1.03, 2.0, 3.8, 5.1], "r²SCAN+rVV10": [0.71, 1.15, 0.7, 2.8, 4.3], "optB88-vdW": [0.56, 1.03, 2.0, 3.9, 5.2], "RPBE": [0.62, 1.02, 2.1, 3.9, 5.2], "bonds_at_the_saddle": "Ti–N 2.98 Å", "log10_prefactor": 12.9}, {"step": "N(CH3)2* → CH3NCH2* + H*", "times": "3", "values": "as above"}, {"step": "CH3NCH2* → CH3NCH* + H*", "times": "3", "values": "as above"}, {"step": "CH3NCH* → CH3NC* + H*", "times": "3", "values": "as above"}, {"step": "CHCHC* → CHC* + CH*", "values": "as above"}, {"step": "CH3NC* → CH3N* + C*", "times": "3", "values": "as above"}, {"step": "CH3N* → CH2N* + H*", "times": "3", "values": "as above"}, {"step": "CH2N* → HCN* + H*", "times": "3", "values": "as above"}, {"step": "HCN* → CH* + N*", "times": "3", "rev-vdW-DF2": [-1.24, 0.6, 7.4, 8.4, 9.2], "r²SCAN+rVV10": [-1.45, 0.62, 7.1, 8.2, 9.0], "optB88-vdW": [-1.29, 0.57, 7.6, 8.6, 9.3], "RPBE": [-1.13, 0.61, 7.2, 8.3, 9.1], "bonds_at_the_saddle": "C–N 1.85 Å", "log10_prefactor": 13.7}, {"step": "CHC* → CH* + C*", "times": "2", "rev-vdW-DF2": [-0.14, 0.9, 4.2, 5.8, 6.9], "r²SCAN+rVV10": [-0.23, 0.98, 3.3, 5.0, 6.3], "optB88-vdW": [-0.2, 0.86, 4.6, 6.1, 7.2], "RPBE": [-0.04, 0.95, 3.6, 5.3, 6.5], "bonds_at_the_saddle": "C–C 2.08 Å", "log10_prefactor": 13.7}, {"step": "CH* → C* + H*", "times": "6", "values": "as above"}, {"step": "2 H* → H2*", "times": "23/2", "values": "as above"}, {"step": "H2* → H2(g)", "times": "23/2", "values": "as above"}, {"step": "Ti* → Ti(s)", "values": "as above"}, {"step": "3/2 TiAl(s) → 1/2 Ti3Al(s) + Al*", "times": "1/3", "reaction_energy_eV": {"rev-vdW-DF2": 0.91, "r²SCAN+rVV10": 1.05, "optB88-vdW": 0.88, "RPBE": 0.95}}, {"step": "3 Ti(s) + Al* → Ti3Al(s)", "times": "1/3", "reaction_energy_eV": {"rev-vdW-DF2": -1.37, "r²SCAN+rVV10": -1.55, "optB88-vdW": -1.34, "RPBE": -1.4}}]}, "by_thermodynamics": {"about": "Each reactant's most favourable overall reaction by itself or with the film, whatever its rate, among the calculated solids and this network's gases, by rev-vdW-DF2's free energy at 300 °C.", "Ti(N(CH3)2)3Cp": {"reaction": "55 TiAl(s) + Ti(N(CH3)2)3Cp(g) → 55/2 TiAl2(s) + 3 Ti2N(s) + 23/2 TiH2(s) + 11 TiC(s)", "electronic energy, and free energy at 200, 300 and 400 °C with each gas at 1 bar, in eV": {"rev-vdW-DF2": [-38.17, -36.64, -35.91, -35.22], "r²SCAN+rVV10": [-40.41, -38.88, -38.15, -37.46], "optB88-vdW": [-38.29, -36.76, -36.03, -35.34], "RPBE": [-28.19, -26.66, -25.93, -25.24]}, "agreement": "The functionals agree on the sign at 300 °C, where they differ by up to 12.22 eV, or 36% of its mean size."}, "Al(C2H5)3": {"reaction": "28 TiAl(s) + Al(C2H5)3(g) → 29/2 TiAl2(s) + 15/2 TiH2(s) + 6 TiC(s)", "electronic energy, and free energy at 200, 300 and 400 °C with each gas at 1 bar, in eV": {"rev-vdW-DF2": [-17.39, -15.99, -15.47, -14.96], "r²SCAN+rVV10": [-18.5, -17.09, -16.57, -16.07], "optB88-vdW": [-17.31, -15.91, -15.38, -14.88], "RPBE": [-11.81, -10.41, -9.89, -9.38]}, "agreement": "The functionals agree on the sign at 300 °C, where they differ by up to 6.68 eV, or 47% of its mean size."}}, "decomposition_in_the_gas": {"method": "Single points in Gaussian bases in our DFT code, on PBE0-D3(BJ) structures, for the single steps that a search with the learned potential OrbMol-v2 found likeliest. Saddles have transition-state theory's rates, and bonds that break without one a ceiling, from rejoining at every collision. The rates are for 10 Pa of the vapour in 100 Pa of N2, and are forward ones alone, so less is lost where the products rejoin. Surfaces, chains and routes of several steps aren't counted, and can be far faster. Against 5 measured rates of silanes' and aluminium alkyls' eliminations at high pressure, the rates were off by a mean factor of 18.1 in ωB97M-V, 19.8 in PBE0-D3(BJ) and 86.0 in r²SCAN-D4. As free-energy barriers, in ωB97M-V, 8 differences between them of over 0.2 eV (0.68 on average) were 29% off, and 100% had the right sign. So ωB97M-V missed our pass mark (tenfold, with differences under 50% off and 85% right in sign). No transition metal's rate was checked, nor the slowing at low pressure. These rates aren't in the simulation.", "Ti(N(CH3)2)3Cp": {"fastest_at_400_°C": "Ti(N(CH3)2)3Cp → Ti(CH3NCH2)(N(CH3)2)Cp + HN(CH3)2", "log10 of the calculated channels' forward rate per second at 200, 300 and 400 °C": {"ωB97M-V": [-1.6, 0.9, 2.6], "PBE0-D3(BJ)": [-0.1, 2.1, 3.7], "r²SCAN-D4": [-0.2, 2.0, 3.6], "ωB97M(2)": [-1.1, 1.2, 2.9], "CCSD(T)": [-1.4, 1.0, 2.8]}}, "Al(C2H5)3": {"fastest_at_400_°C": "Al(C2H5)3 → AlH(C2H5)2 + C2H4", "log10 of the calculated channels' forward rate per second at 200, 300 and 400 °C": {"ωB97M-V": [-1.5, 1.0, 2.8], "PBE0-D3(BJ)": [-0.8, 1.6, 3.3], "r²SCAN-D4": [0.5, 2.6, 4.2], "ωB97M(2)": [-2.0, 0.6, 2.4], "CCSD(T)": [-1.8, 0.8, 2.6]}}}}, "simulated_growth": {"about": "Simulated every 25 °C. Growth is the metal's atoms a nm² in the last cycle, and counts from 0.15. It's unlimited, as in chemical vapour deposition, if it's over 30 or if a dose of the precursor by itself still deposits over a quarter as much after 200 to 1,900 s of it, on the shared steps, which lack any traps or routes that this cycle's add. That deposit may then still be changing, by tenfold or more. What one reactant deposits otherwise is named at about that share, and etching is a net loss of the metal. Such rates assume an endless supply of gas. Self-limited growth needn't be saturated, since the cycle may clear the residues that stop a reactant by itself. A window is where growth is self-limited, the metal's share of the deposit is within 9 at.% of the film's, the precursor doesn't go on depositing with its residues, and no foreign solid is named. One is named only if it's favoured at the end of every dose (in unlimited growth, of the precursor's), among the elements and the incomplete set of compounds, nearly all binary, that were calculated. The face also has to hold over one atom a nm² of each of its foreign elements, even if only in whole ligands, so a solid may be favoured within a window too. Of several, the one that gains most for each of its atoms is named, though another may be more stable. Where the cycles swing, and no solid passes that test in all of them, one that passes it in over half of them is named. All four functionals put every checked deposition from a halide, a carbonyl or RuO4 too far uphill, by about half of its enthalpy's mean size, so a lack of growth, or etching, may be false even where they agree.", "doubt": "The precursor's carbon has no sink in the model's main runs, so any that stays shuts the face, and limits the growth by assumption. A lack of deposition by the precursor alone, or a window's upper end, is therefore no sign that it's stable. In the other limit, if its carbon can also become graphite with no barrier, which may be too easy, the precursor alone still stops up to 650 °C in rev-vdW-DF2. Other residues, or fragments that don't reach bare C, can still shut the face, so that is no sign of stability either. Near or below the simulated amounts of C*, DFT's layers rebuild the face or react, so their saturation is unsure, and a real face may go on reacting.", "rev-vdW-DF2": {"outcomes": {"50 to 450 °C": "no growth of TiAl, with solid TiC favoured", "475 °C": "no growth of TiAl, with solid C favoured", "500 °C": "no growth of TiAl, with solid C favoured; the co-reactant by itself, from the clean face, goes on depositing its own metal", "525 °C": "the cycles deposit an excess of the co-reactant's metal, with solid C favoured; the co-reactant by itself, from the clean face, goes on depositing its own metal", "550 to 575 °C": "the equations couldn't be integrated", "600 to 650 °C": "the cycles deposit an excess of the co-reactant's metal, with solid C favoured; the co-reactant by itself, from the clean face, goes on depositing its own metal"}, "°C": [100, 150, 200, 250, 300, 350, 400], "Ti in a cycle": [0, 0, 0, 0, 0, 0, 0], "Al in a cycle": [0, 0, 0, 0, 0, 0.0071, 0], "Ti from the precursor alone, with no sink for its carbon": [0, 0, 0, 0, 0, 0, 0], "Ti from the precursor alone, if its residues can form solids, and its carbon graphite, with no barrier": [0, 0, 0, 0.011, 0, 0, 0], "still_changing_in_the_last_cycle": "425 and 600 °C", "where_the_layer_swings_from_cycle_to_cycle_so_that_the_last_ones'_mean_is_given": "450 to 525 °C", "C left in broken ligands by its first dose": [5.1, 4.0, 3.5, 3.2, 2.6, 2.1, 1.9], "at_400_°C_where_the_cycles_give_no_growth": {"left_on_each_nm2": {"C*": 4.2, "CCHCHC*": 3.2, "N*": 0.39, "Al*": 0.32}, "most_limiting_step": "None was confirmed. Making Al(C2H5)3* → Al(C2H5)* + 2 C2H5* ten times faster both ways raises the growth a few cycles later from 1.8e-05 to 0.00066, the most of 17 tried that pile up no residue, but that gain fades. Over the last 20 of 200 more cycles the mean growth is 2.4e-07 with that haste, and 5.6e-06 without. No other step was followed so long."}}, "r²SCAN+rVV10": {"outcomes": {"50 to 500 °C": "no growth of TiAl, with solid TiC favoured", "525 to 550 °C": "no growth of TiAl, with solid C favoured; the co-reactant by itself, from the clean face, goes on depositing its own metal", "575 to 650 °C": "the cycles deposit an excess of the co-reactant's metal, with solid C favoured; the co-reactant by itself, from the clean face, goes on depositing its own metal"}, "°C": [100, 150, 200, 250, 300, 350, 400], "Ti in a cycle": [0, 0, 0, 0, 0, 0, 0], "Al in a cycle": [0, 0, 0, 0, 0, 0, 0.011], "Ti from the precursor alone, with no sink for its carbon": [0, 0, 0, 0, 0, 0, 0], "Ti from the precursor alone, if its residues can form solids, and its carbon graphite, with no barrier": [0, 0, 0, 0, 0, 0.0061, 0], "where_the_layer_swings_from_cycle_to_cycle_so_that_the_last_ones'_mean_is_given": "450 to 550 °C", "C left in broken ligands by its first dose": [4.8, 6.0, 4.0, 3.5, 2.8, 2.0, 1.7], "at_400_°C_where_the_cycles_give_no_growth": {"left_on_each_nm2": {"CCHCHC*": 3.8, "Al(C2H5)*": 3.3, "C*": 2.8, "N*": 0.36}, "most_limiting_step": "Ti(cyclo[CCHCHCHCH])* → Ti* + cyclo[CCHCHCHCH]*, in the dose and purge of Al(C2H5)3. Its barrier on the bare face is 2.40 eV. Made ten times faster both ways, it raises the growth a few cycles later from 6.5e-06 to 2.1e-05, the most of 17 tried that pile up no residue. Over the last 20 of 200 more cycles the mean growth is 8.2e-06 with that haste, and 2.4e-06 without. It makes a bare adatom, which real growth may not need."}}, "optB88-vdW": {"outcomes": {"50 to 425 °C": "no growth of TiAl, with solid TiC favoured", "450 °C": "no growth of TiAl, with solid C favoured", "475 °C": "no growth of TiAl, with solid C favoured; the co-reactant by itself, from the clean face, goes on depositing its own metal", "500 to 650 °C": "the cycles deposit an excess of the co-reactant's metal, with solid C favoured; the co-reactant by itself, from the clean face, goes on depositing its own metal"}, "°C": [100, 150, 200, 250, 300, 350, 400], "Ti in a cycle": [0, 0, 0, 0, 0, 0, 0], "Al in a cycle": [0, 0.012, 0, 0, 0, 0.0055, 0], "Ti from the precursor alone, with no sink for its carbon": [0, 0, 0, 0, 0, 0, 0], "Ti from the precursor alone, if its residues can form solids, and its carbon graphite, with no barrier": [0, 0, 0, 0, 0.0065, 0, 0], "still_changing_in_the_last_cycle": "125, 175 and 425 to 450 °C", "where_the_layer_swings_from_cycle_to_cycle_so_that_the_last_ones'_mean_is_given": "475 °C", "C left in broken ligands by its first dose": [3.7, 5.6, 5.1, 4.3, 3.7, 3.0, 2.3], "at_400_°C_where_the_cycles_give_no_growth": {"left_on_each_nm2": {"C*": 8.1, "CCHCHC*": 1.4, "N*": 0.6, "Al*": 0.46}, "most_limiting_step": "None was confirmed. Making Al(C2H5)* → Al* + C2H5* ten times faster both ways raises the growth a few cycles later from 3.6e-06 to 7.1e-06, the most of 19 tried that pile up no residue, but that gain fades. Over the last 20 of 200 more cycles the mean growth is 2.5e-07 with that haste, and 5.9e-07 without. No other step was followed so long."}}, "RPBE": {"outcomes": {"50 to 350 °C": "no growth of TiAl, with solid TiC favoured", "375 °C": "no growth of TiAl, with solid TiC favoured; the co-reactant by itself, from the clean face, goes on depositing its own metal", "400 to 550 °C": "no growth of TiAl, with solid C favoured; the co-reactant by itself, from the clean face, goes on depositing its own metal", "575 to 650 °C": "the cycles deposit an excess of the co-reactant's metal, with solid C favoured; the co-reactant by itself, from the clean face, goes on depositing its own metal"}, "°C": [100, 150, 200, 250, 300, 350, 400], "Ti in a cycle": [0, 0, 0, 0, 0, 0, 0], "Al in a cycle": [0, 0, 0.012, 0.049, 0.049, 0, 0.058], "Ti from the precursor alone, with no sink for its carbon": [0, 0, 0, 0, 0, 0, 0], "Ti from the precursor alone, if its residues can form solids, and its carbon graphite, with no barrier": [0, 0, 0, 0, 0, 0, 0], "atoms from Al(C2H5)3 alone, in one dose after a long exposure of the clean face": [0, 0.0053, 0.02, 0, 0, 0.14, 0.22], "still_changing_in_the_last_cycle": "275 to 425 °C", "where_the_film_loses_almost_only_Al,_which_can't_last": "125 °C", "C left in broken ligands by its first dose": [0, 0, 0, 0, 0, 0, 0], "at_400_°C_where_the_cycles_give_no_growth": {"left_on_each_nm2": {"Al*": 18, "C*": 7.0, "Al(C2H5)*": 1.8, "C2*": 0.69}, "most_limiting_step": "The face is still slowly filling with C, of which the doses remove less than they bring."}}, "rev-vdW-DF2, if every adsorbate crowds every other": {"50 to 475 °C": "no growth of TiAl, with solid TiC favoured", "500 °C": "no growth of TiAl, with solid C favoured", "525 °C": "no growth of TiAl, with solid C favoured; the co-reactant by itself, from the clean face, goes on depositing its own metal", "550 to 650 °C": "the cycles deposit an excess of the co-reactant's metal, with solid C favoured; the co-reactant by itself, from the clean face, goes on depositing its own metal"}}, "one_simulated_cycle": {"about": "Cycle 100 of rev-vdW-DF2's simulation at 400 °C, on each nm². Only the largest amounts are given.", "doses": [{"dose": "Ti(N(CH3)2)3Cp", "gases_given_off_less_taken_up": {}, "left_after_its_purge": {"C*": 4.1, "CCHCHC*": 3.2, "N*": 0.39, "Al*": 0.32, "Al(C2H5)*": 0.26}, "change_in_solids": {}}, {"dose": "Al(C2H5)3", "gases_given_off_less_taken_up": {}, "left_after_its_purge": {"C*": 4.2, "CCHCHC*": 3.2, "N*": 0.39, "Al*": 0.32, "Al(C2H5)*": 0.26}, "change_in_solids": {}}]}, "simulated_window_up_to_400_°C": {"rev-vdW-DF2": "none", "r²SCAN+rVV10": "none", "optB88-vdW": "none", "RPBE": "none", "agreement": "No functional has one.", "rev-vdW-DF2, if every adsorbate crowds every other": "none"}}